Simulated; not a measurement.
{"formula": "CaBiRhO6", "space_group": "P-31c", "property": "relaxed structure and formation energy", "method": {"name": "r²SCAN", "program": "dft", "known_error": "On oxides and halides in our tests, it missed measured formation enthalpies by 0.07 eV per atom and volumes by 1% on average. Its competing phases and elements may have used one too. Put on one zero, their energies agreed within 0.13 meV per atom in nine of ten, but about one magnetic run in fifty ended in another state."}, "notes": ["A learned potential took the relaxation's first steps, and DFT finished it. No distortion of lower symmetry was looked for, except any that an order of spins or orbitals brings, so the crystal may be unstable against one.", "The values with spin–orbit coupling rest on a further run, with no atom moved and the spins started along c. All the others leave it out. In our tests on four compounds of Pb, formation energies lay 0.12 eV per atom below measured enthalpies on average without the coupling, and 0.03 below with it.", "The hull is built from a list of measured and predicted phases of these elements, in the same method. Most of those were relaxed by a learned potential and then loosely by DFT, which in a few left the potential's cell as it was.", "In our tests the cohesive energies of 22 transition metals missed by 0.4 eV per atom on average, and a compound carries its elements' errors in proportion.", "Without spin–orbit coupling, which lowers free atoms of Tl, Pb, Bi and Po, the cohesive energy is too high.", "The formation energy is relative to fcc Ca, rhombohedral Bi, fcc Rh and O₂ molecules.", "Our list of phases has no other structure of this formula, so none was compared.", "Without a U, r²SCAN can turn an insulating oxide or halide with moments into a metal.", "The magnetic orders were compared without spin–orbit coupling, which is strong on Rh, and can change which is lowest.", "r²SCAN can give a metal moments that are too large, or that the real one lacks, and can choose the wrong order."], "caution": "Some of these results are doubtful; see the notes after them.", "structure": {"cell": {"a": 5.371, "c": 9.822}, "sites": [["Ca", "2b", 0, 0, 0], ["Bi", "2c", "1/3", "2/3", 0.25], ["Rh", "2d", "2/3", "1/3", 0.25], ["O", "12i", 0.0262, 0.3743, 0.6391]], "relaxed_in": "r²SCAN", "before_relaxation": {"source": "a calculated one from the Alexandria database", "space_group": "P-31c", "cell": {"a": 5.462, "c": 9.936}, "sites": [["Ca", "2b", 0, 0, 0], ["Bi", "2c", "1/3", "2/3", 0.25], ["Rh", "2d", "2/3", "1/3", 0.25], ["O", "12i", 0.0276, 0.374, 0.6384]]}}, "values": {"formation_energy_eV_per_atom": -1.384, "energy_above_hull_meV_per_atom": 73, "cohesive_energy_eV_per_atom": 4.37, "band_gap_eV": 0.0, "states_at_fermi_level_per_eV_per_atom": 0.23, "unenhanced_sommerfeld_coefficient_mJ_per_K2_per_mol_of_atoms": 0.54, "density_g_per_cm3": 6.06, "volume_Å3_per_atom": 13.63, "magnetic_order": "antiferromagnetic", "kind_of_order_is_decided_in_this_method": false, "net_moment_μB_per_formula_unit": 0.0, "formation_energy_with_spin_orbit_eV_per_atom": -1.334, "band_gap_with_spin_orbit_eV": 0.0, "states_at_fermi_level_with_spin_orbit_per_eV_per_atom": 0.24, "dimensions_of_bonding": 3, "is_polar": false, "nearest_neighbours_Å": {"Rh–O": 1.94, "Bi–O": 2.13, "Ca–O": 2.38}, "neighbours": {"Ca": "6 O at 2.38 Å [CaO₆ octahedron]", "Bi": "6 O at 2.13 Å [BiO₆ octahedron, angles 77 to 96°]", "Rh": "6 O at 1.94 Å [RhO₆ octahedron, angles 85 to 92°]", "O": "1 Rh at 1.94 Å, 1 Bi at 2.13 Å and 1 Ca at 2.38 Å"}, "shortest_distances_of_other_pairs_Å": {"Bi–Rh": 3.1, "Ca–Bi": 3.96, "Ca–Rh": 3.96}, "lowest_mixture_of_other_formulas": [{"formula": "Ca2Bi2O7", "space_group": "Imma", "share_of_atoms": 0.611, "formation_energy_eV_per_atom": -1.86, "structure_is_by_analogy": true}, {"formula": "RhO2", "space_group": "P4_2/mnm", "share_of_atoms": 0.333, "formation_energy_eV_per_atom": -0.956, "structure_is_from": "the Materials Project"}, {"formula": "O2", "space_group": "C2/m", "share_of_atoms": 0.056, "formation_energy_eV_per_atom": -0.028, "structure_is_from": "the Materials Project"}], "energy_above_that_mixture_meV_per_atom": 73}, "notes_on_the_results": {"notes": ["The states at the Fermi level are averaged over about 0.1 eV. Its bands overlap so little that this average may be what gives it most of them, so they and the Sommerfeld coefficient are only rough.", "Through its 6 O, Ca shares corners with 6 Bi and 6 Rh. Through its 6 O, Bi shares edges with 3 Rh, and corners with 6 Ca. Through its 6 O, Rh shares edges with 3 Bi, and corners with 6 Ca.", "The magnetic order is undecided, since the lowest states are too close to rank with confidence.", "The Rh ions lie on a symmetry axis and, by a rough count from the net moment, may have their d level partly filled. Uniform strains that split it led to no clearly lower state, but no run started from a Jahn–Teller distortion that alternates from ion to ion. So r²SCAN could have missed a gap that needs such a distortion, or an order of the orbitals or charges.", "It has no gap, as the valence and conduction bands overlap, by at least 0.08 eV.", "With spin–orbit coupling it has no gap, as the valence and conduction bands overlap by at least 0.11 eV. Without it there is none, as they overlap by at least 0.08 eV. The two overlaps come from different k-points, so a change in them needn't all be the coupling's."]}, "run_times": {"relaxation_and_ground_state": ["The learned potential PET-MAD, first guess at the structure, which DFT may not use (18 atoms): 14 s on 4 vCPUs (Intel Xeon).", "r²SCAN single point, 4 runs (18 atoms): from 8 s (75 k-points, spin-polarised, light settings) to 17 s (48 k-points, spin-polarised) on 4 vCPUs (AMD EPYC), summing to 53 s.", "r²SCAN single point, 15 runs (spin-polarised): from 7 s (18 atoms, 75 k-points, light settings) to 79 s (36 atoms, 300 k-points) on 16 vCPUs (AMD EPYC), summing to 5.4 min.", "r²SCAN relaxation, 6 runs (spin-polarised): from 16 s (18 atoms, 196 k-points, 6 steps) to 73 s (36 atoms, 90 k-points, 7 steps) on 16 vCPUs (AMD EPYC), summing to 5.1 min.", "r²SCAN single point with band energies, 4 runs (18 atoms, 600 k-points, spin-polarised): from 34 s (bands at 12 k-points) to 90 s (bands at 413 k-points) on 16 vCPUs (AMD EPYC), summing to 3.7 min.", "r²SCAN single point with density of states (18 atoms, 75 k-points, 600-point k-mesh for the density of states, spin-polarised): 19 s on 16 vCPUs (AMD EPYC).", "r²SCAN+SOC single point with density of states (18 atoms, 75 k-points, 600-point k-mesh for the density of states): 3.8 min on 16 vCPUs (AMD EPYC).", "r²SCAN+SOC single point with band energies (18 atoms, 75 k-points, bands at 12 k-points): 78 s on 16 vCPUs (AMD EPYC).", "Together these used 5.3 vCPU-hours."]}}